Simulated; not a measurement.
{"formula": "ReNClF5", "space_group": "P2_1/m", "property": "electric field gradients and quadrupole couplings", "method": {"name": "r²SCAN+rVV10", "program": "dft", "known_error": "In our tests on 74 crystals, 83 quadrupole couplings of various elements lay typically 10% from the measured ones, and within 25% four times in five, though small ones can be far off."}, "notes": ["The gradients are for atoms at rest. Vzz is the tensor's principal value of largest size. A coupling is the size of eQVzz/h, for the isotope's tabulated quadrupole moment Q (Stone, IAEA, INDC(NDS)-0833, 2021). A site's number counts its element's sites in the structure's order. The gradients are calculated with harder PAW data than usual, which can change the gradients at elements other than Re by about a tenth.", "Spin–orbit coupling is left out, which can move the gradients at and beside Re. In our tests it moved some heavy elements' by next to nothing, and Bi's in Bi₂Se₃ by over half.", "The remaining notes are on the crystal's structure and ground state.", "In a crystal of molecules, the gap in r²SCAN+rVV10 was typically 35 to 45% narrower than by G₀W₀ in our tests."], "caution": "Some of these results are doubtful; see the notes after them.", "structure": {"cell": {"a": 4.702, "b": 8.217, "c": 6.345, "beta": 92}, "sites": [["Re", "2e", 0.0199, 0.25, 0.3117], ["N", "2e", 0.2291, 0.25, 0.5408], ["Cl", "2e", 0.4116, 0.25, 0.7526], ["F", "2e", 0.7815, 0.25, 0.0614], ["F", "4f", 0.2336, 0.5935, 0.5954], ["F", "4f", 0.2187, 0.0892, 0.1765]], "relaxed_in": "r²SCAN+rVV10", "starting_structure": "a calculated one from the Materials Project"}, "values": {"sites": {"Re": {"Vzz_1e21_V_per_m2": -43.1, "asymmetry": 0.02, "Vzz_axis": "along its bonds to F and N", "isotope": "187Re", "quadrupole_coupling_size_MHz": 2023, "highest_NQR_line_MHz": 607}, "N": {"Vzz_1e21_V_per_m2": 3.14, "asymmetry": 0.01, "isotope": "14N", "quadrupole_coupling_size_MHz": 1.55, "highest_NQR_line_MHz": 1.17}, "Cl": {"Vzz_1e21_V_per_m2": 46.6, "asymmetry": 0.02, "isotope": "35Cl", "quadrupole_coupling_size_MHz": 92.1, "highest_NQR_line_MHz": 46.0}, "F1": {"Vzz_1e21_V_per_m2": 10.0, "asymmetry": 0.07}, "F2": {"Vzz_1e21_V_per_m2": 10.2, "asymmetry": 0.95}, "F3": {"Vzz_1e21_V_per_m2": -10.4, "asymmetry": 0.85}}}, "ground_state": {"method": "r²SCAN+rVV10", "program": "dft", "energy_above_hull_meV_per_atom": 110, "magnetic_order": "none"}, "notes_on_the_results": {"notes": ["By Löwdin's projections, Re's d orbitals hold 4.41 electrons, and dxy + dx²−y² − (dxz + dyz)/2 − dz² is −0.47, with z along the axis of Vzz. These counts move charge from anions to cations, so they compare only between sites with like neighbours, and to about 0.03 electron. A positive imbalance makes Vzz more positive, but uneven p orbitals, which aren't counted, often outweigh it.", "Where the asymmetry is near 1, Vzz's sign and axis say little."]}, "run_times": {"this_property": ["r²SCAN+rVV10 single point with electric field gradients (16 atoms, 144 k-points, 800 eV cutoff): 28 s on 16 vCPUs (AMD EPYC).", "r²SCAN+rVV10 single point (16 atoms, 144 k-points): 13 s on 16 vCPUs (AMD EPYC).", "Together these used 11 vCPU-minutes."]}}